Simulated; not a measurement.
{"formula": "Ca2YZn4Ge4", "space_group": "Immm", "property": "orbital make-up of the electronic states", "method": {"name": "r²SCAN, with Löwdin's projections of the states", "program": "our DFT code", "known_error": "In our tests on 61 crystals, our DFT code and VASP agreed within 0.05 eV on a centre and 1 point on a share nine times in ten, but another choice of orbitals often changes a share by 10 to 60% of itself, and typically moves a centre by 0.1 eV, or by 0.3 for an early metal's d and 0.7 for a metal's p."}, "notes": ["Our DFT code projects the states on free atoms' orbitals, made orthogonal by Löwdin's method, and our own script averages over energy, so counts and shares are approximate.", "A shell's centre is the mean energy of the middle 80% of its filled states, over all its element's atoms, and its marks are the means around their 10% and 90% points. Its count includes its share of the bonds, so a formally empty shell has one too.", "In our tests against measurement (in arXiv:1505.05245 and arXiv:2007.11150), r²SCAN put the d states of Zn and Cd 1.6 to 3.2 eV too high.", "Energies are from the Fermi level, and states are counted down to −17 eV. A shell may have gaps between its marks, so its centre is a mean and needn't be a level. Weight in a distant band can pull a mark far out, and the centre too.", "Densities of states are of both spins, and are converged to about 5%, except beside narrow peaks and in dips. Those at the Fermi level are averaged over about 0.1 eV, so beside a steep edge they take in its tail.", "The rest of the states lies in shells that aren't named, such as most elements' outer s, or in no orbital, as between the atoms. Most metals' empty p shells aren't projected on, so their neighbours' counts and shares take in part of that weight.", "The empty d shell of Ca is projected on for the shares, and not for the counts.", "The d shells of Ca and Y are wide enough to take in part of the neighbours' states, so their weight in the filled states and at the Fermi level can be too high."], "values": {"filled_shells": {"Y 4d": {"electrons_per_atom": 2.3, "centre_eV": -2.28, "lower_mark_eV": -8.0, "upper_mark_eV": -0.2}, "Zn 3d": {"electrons_per_atom": 10.0, "centre_eV": -7.9, "lower_mark_eV": -8.2, "upper_mark_eV": -7.6}, "Ge 4s": {"electrons_per_atom": 1.6, "centre_eV": -9.14, "lower_mark_eV": -11.0, "upper_mark_eV": -4.1}, "Ge 4p": {"electrons_per_atom": 3.9, "centre_eV": -3.09, "lower_mark_eV": -6.6, "upper_mark_eV": -1.1}}, "states_at_the_fermi_level_per_eV_per_atom": 0.3, "mean_states_per_eV_per_atom_in_ranges_from_the_fermi_level": {"−1.5 to 0 eV": 0.31, "−0.3 to 0 eV": 0.29, "0 to 0.3 eV": 0.29, "0 to 1.5 eV": 0.27}, "shares_at_the_fermi_level_percent": {"Y 4d": 28, "Ge 4p": 27, "Ca 3d": 21, "Ge 4s": 2, "Zn 3d": 2, "the rest": 20}, "states_at_the_fermi_level_per_eV_per_atom_of_its_element": {"Ca 3d": 0.35, "Y 4d": 0.92, "Zn 3d": 0.013, "Ge 4s": 0.015, "Ge 4p": 0.23}}, "structure": {"cell": {"a": 4.153, "b": 4.18, "c": 25.228}, "sites": [["Ca", "4i", 0, 0, 0.3545], ["Y", "2b", 0, 0.5, 0.5], ["Zn", "4i", 0, 0, 0.0946], ["Zn", "4j", 0.5, 0, 0.2504], ["Ge", "4i", 0, 0, 0.1908], ["Ge", "4j", 0.5, 0, 0.452]], "relaxed_in": "r²SCAN", "starting_structure": "a calculated one from the Open Quantum Materials Database"}, "ground_state": {"method": "r²SCAN", "program": "our DFT code", "energy_above_hull_meV_per_atom": 22, "magnetic_order": "none"}, "notes_on_the_results": {"notes": ["Within 1.5 eV of the Fermi level the density of states, per eV and atom and averaged over about 0.1 eV, is highest (0.53) at +1.45 eV. Within 1.5 eV of the Fermi level it is lowest (0.16) at +0.75 eV."]}, "run_times": {"this_property": ["Our DFT code, r²SCAN single point with density of states, 2 runs (11 atoms, 9×9×9 k-mesh, 16×16×16 k-mesh for the density of states): 66 to 69 s each on 16 vCPUs (AMD EPYC).", "Of these, the runs added for the analysis of the shells (methods run: r²SCAN) used 18 vCPU-minutes.", "Of these, the runs added for the analysis of the Fermi level (methods run: r²SCAN) used 18 vCPU-minutes.", "A calculation may also rest on runs that weren't added for it."]}}